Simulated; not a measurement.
{"reaction": "IrCl2 → IrCl + Cl", "what": "Loss of Cl from iridium dichloride as a radical, in the gas", "about": "Each species is calculated as one uncharged molecule in vacuum, in its lowest form found, whatever its form in a real solid, liquid or vapour. Molecules are chosen to fill series, and some have never been made.", "series": ["Loss of Cl from MCl2 as a radical, in the gas", "Loss of X from IrX2 as a radical, in the gas", "Loss of Cl from IrClₙ as a radical, in the gas"], "method": {"program": "The DFT code, in Gaussian basis sets, with all electrons and scalar relativity (X2C).", "structures": "Shapes, conformers and spins were searched with the learned potential OrbMol-v2. The lowest few of each spin were then relaxed in PBE0-D3(BJ), which also gave the harmonic vibrations. That used x2c-TZVPPall on C and H, and the energies' basis on other atoms.", "energies": "Single points on those structures, each with a search for lower electronic states, in x2c-TZVPPall (quadruple zeta from K on) with added diffuse functions, and with no counterpoise correction. Open shells are unrestricted, and so is a singlet where that lowers it. Each species has the spin that is lowest in ωB97M-V, which is the main method. ωB97M(2) is a double hybrid. Its second-order term can fail badly for a partly filled d shell, above all in the first row.", "CCSD(T)": "On restricted Hartree–Fock orbitals, in x2c-TZVPPall, plus MP2's change on going to x2c-QZVPPall with added diffuse functions. Hf to Hg instead have cc-pwCVTZ-PP and cc-pwCVQZ-PP, with core potentials. The valence is correlated, with any shells just under it, and the rest is frozen. It isn't extrapolated to a complete basis.", "thermal_terms": "An ideal gas at 1 bar, of rigid rotors with PBE0-D3(BJ)'s unscaled harmonic vibrations. The entropy of modes under about 100 cm⁻¹ is damped by Grimme's formula. Only one conformer counts, so entropies and free energies of floppy molecules are rough. All the methods share these terms, and the spin–orbit shift.", "charges_and_bond_orders": "Intrinsic charges and spin populations come from the DFT code's own form of intrinsic atomic orbitals, and bond orders are Wiberg–Mayer indices in similar orbitals.", "spin_orbit_coupling": "Its shift is that of self-consistent two-component PBE0, in a triple-zeta basis with spin–orbit core potentials on heavy atoms. A light degenerate radical has its first-order lowering instead, and a free F, Cl or Br atom has its hydride's shift plus that lowering (an atom's from the DFT code's built-in PBE atom)."}, "check_against_measurements": "This reaction counts as unchecked, as the check had too few cases like it. On 30 measured transition metals' bond enthalpies (nearly all to F, Cl or methyl, and none of them to Zr or Hf), ωB97M-V is off by a mean of 18 kJ/mol (4.8%), and passes the marks that were set beforehand.", "check_of_the_search": "Of 139 random reactions that were searched again, with 2.5 times the effort and other random starts, 0 of 263 species and 2 of 32 saddles came out over 4 kJ/mol lower. The largest fall in a barrier was 41 kJ/mol (13%). The reaction enthalpies moved by a mean of 0.1 kJ/mol (0.04%). That leaves out 1 whose repeat hadn't ended.", "doubts": ["IrCl has a degenerate ground state, whose spin–orbit lowering (about 63 kJ/mol to first order) is treated only roughly, and may be missed in part or wholly. Every method shares that error.", "Some of these results are doubtful; see the notes after them."], "products_less_reactants": {"enthalpy_at_298_K_kJ_per_mol": {"ωB97M-V": 392.9, "PBE0-D3(BJ)": 401.8, "r²SCAN-D4": 415.8, "ωB97M(2)": 396.0, "CCSD(T)": 389.5}, "agreement": "The 5 values agree on its sign. They span 26 kJ/mol, or 7% of ωB97M-V's.", "its_parts_kJ_per_mol": {"ωB97M-V electronic energy": 405.2, "spin–orbit shift": -10.2, "PBE0-D3(BJ) zero-point energy": -3.5, "heating to 298 K": 1.4}, "PBE0-D3(BJ)_entropy_at_298_K_J_per_mol_K": 130, "ωB97M-V_Gibbs_energy_at_1_bar_kJ_per_mol": {"298 K": 354, "500 K": 326, "700 K": 298}, "D3(BJ)_dispersion's_part_of_PBE0's_value_kJ_per_mol": 3.9}, "the_broken_bond_in_PBE0-D3(BJ)": {"ligand": "Cl", "distances_Å": {"Ir–Cl": 2.175}, "bond_order": 0.91, "relaxed_force_constant_N_per_m": 308, "ligand's_intrinsic_charge_e": -0.34, "ligand's_Bader_charge_e": -0.39, "electronic_energy_to_part_the_unrelaxed_fragments_kJ_per_mol": 415, "their_relaxation_afterwards_kJ_per_mol": {"the rest": -1, "the ligand": 0}}, "ceilings_on_the_rate": {"method": "A rough ceiling, as no path was searched: the equilibrium constant, times the rate at which the two products would rejoin if every collision of hard spheres 5 Å across did so, and at most kT/h. A barrier to rejoining, a change of spin or the need to line up makes the real rate lower, perhaps by powers of ten. It's the forward rate alone, in the high-pressure limit, so a small molecule at a reactor's pressure can be far slower, and a surface far faster. The rates aren't checked against measurements, and an error of 10 kJ/mol changes one 8-fold at 300 °C. The methods share their entropies, whose error can be tenfold too, and isn't in the spread.", "200 °C": {"log10_of_the_rate_per_s": {"ωB97M-V": -26.6, "PBE0-D3(BJ)": -27.6, "r²SCAN-D4": -29.1, "ωB97M(2)": -26.9, "CCSD(T)": -26.2}, "spread_across_methods_in_powers_of_ten": 2.9, "in_ωB97M-V": {"set_by": "the products' parting", "ΔH_kJ_per_mol": 393, "log10_of_the_prefactor_of_exp(−ΔH/RT)_per_s": 16.8}}, "300 °C": {"log10_of_the_rate_per_s": {"ωB97M-V": -19.0, "PBE0-D3(BJ)": -19.8, "r²SCAN-D4": -21.1, "ωB97M(2)": -19.3, "CCSD(T)": -18.7}, "spread_across_methods_in_powers_of_ten": 2.4, "in_ωB97M-V": {"set_by": "the products' parting", "ΔH_kJ_per_mol": 393, "log10_of_the_prefactor_of_exp(−ΔH/RT)_per_s": 16.8}}, "400 °C": {"log10_of_the_rate_per_s": {"ωB97M-V": -13.7, "PBE0-D3(BJ)": -14.4, "r²SCAN-D4": -15.5, "ωB97M(2)": -13.9, "CCSD(T)": -13.4}, "spread_across_methods_in_powers_of_ten": 2.0, "in_ωB97M-V": {"set_by": "the products' parting", "ΔH_kJ_per_mol": 392, "log10_of_the_prefactor_of_exp(−ΔH/RT)_per_s": 16.8}}}, "species": [{"species": "IrCl2", "name": "iridium dichloride", "formula": "Cl2Ir", "spin": "quartet", "⟨S²⟩_in_ωB97M-V": 3.761, "spins_tried": ["doublet", "quartet"], "electronic_energies_of_other_low_spins_over_this_one_kJ_per_mol": {"broken-symmetry doublet (a mixture of spins, with ⟨S²⟩ = 1.53 in ωB97M-V)": {"ωB97M-V": 55.7, "PBE0-D3(BJ)": 50.5, "r²SCAN-D4": 41.6, "ωB97M(2)": 48.5}}, "starts_relaxed": {"by the learned potential": 18, "by DFT, until clearly higher": 6}, "in_PBE0-D3(BJ)": {"bonds_to_the_centre": [{"ligand": "Cl", "count": 2, "distances_Å": {"Ir–Cl": 2.175}, "bond_order": 0.91, "relaxed_force_constant_N_per_m": 308, "ligand's_intrinsic_charge_e": -0.34}], "angles_degrees": {"Cl–Ir–Cl": [180]}, "centre's_charge_e": {"intrinsic": 0.68, "Bader": 0.78}, "centre's_intrinsic_spin_population": 2.43, "dipole_moment_D": 0.0, "highest_filled_level_eV": -7.88, "orbital_gap_eV": 3.19, "zero_point_energy_kJ_per_mol": 5.9, "entropy_at_298_K_J_per_mol_K": 291, "strongest_harmonic_infrared_bands_[cm⁻¹,km/mol]": [[428, 104]], "atoms_Å": "Ir 0.000 0.000 0.000; Cl -1.818 0.476 1.097; Cl 1.818 -0.476 -1.096"}}, {"species": "IrCl", "name": "iridium monochloride", "formula": "ClIr", "spin": "triplet", "⟨S²⟩_in_ωB97M-V": 2.007, "spins_tried": ["singlet", "triplet", "quintet"], "electronic_energies_of_other_low_spins_over_this_one_kJ_per_mol": {"broken-symmetry singlet (a mixture of spins, with ⟨S²⟩ = 1.00 in ωB97M-V)": {"ωB97M-V": 34.3, "PBE0-D3(BJ)": 31.5, "r²SCAN-D4": 35.3, "ωB97M(2)": 32.3}}, "starts_relaxed": {"by the learned potential": 30, "by DFT, until clearly higher": 3}, "in_PBE0-D3(BJ)": {"bonds_to_the_centre": [{"ligand": "Cl", "count": 1, "distances_Å": {"Ir–Cl": 2.146}, "bond_order": 1.13, "relaxed_force_constant_N_per_m": 291, "ligand's_intrinsic_charge_e": -0.28}], "centre's_charge_e": {"intrinsic": 0.28, "Bader": 0.35}, "centre's_intrinsic_spin_population": 1.88, "dipole_moment_D": 2.89, "highest_filled_level_eV": -6.76, "orbital_gap_eV": 3.25, "zero_point_energy_kJ_per_mol": 2.4, "entropy_at_298_K_J_per_mol_K": 256, "strongest_harmonic_infrared_bands_[cm⁻¹,km/mol]": [[406, 27]], "atoms_Å": "Ir 0.000 0.000 0.000; Cl -2.116 -0.001 -0.358"}}, {"species": "Cl", "name": "chlorine atom", "formula": "Cl", "smiles": "[Cl]", "spin": "doublet", "⟨S²⟩_in_ωB97M-V": 0.752}], "notes_on_the_results": {"doubts": ["IrCl2 has a degenerate ground state, whose spin–orbit lowering (about 44 kJ/mol to first order) is treated only roughly, and may be missed in part or wholly. Every method shares that error."]}, "run_times": ["search over shapes, conformers and spins, with the learned potential OrbMol-v2, 2 runs (2 to 3 atoms): 10 to 12 s each on 4 vCPUs (AMD EPYC).", "PBE0-D3(BJ) relaxations and vibrations, in the DFT code, 3 runs (1 to 3 atoms): 5 to 1,564 s each on 4 vCPUs (AMD EPYC, Intel Xeon).", "single points in four functionals, with PBE0's charges and bond orders, in the DFT code, 5 runs (1 to 3 atoms): 7 to 373 s each on 4 vCPUs (AMD EPYC, Intel Xeon).", "PBE0 single points without and with spin–orbit coupling, in the DFT code, 3 runs (2 to 3 atoms): 3 to 25 s each on 4 vCPUs (AMD EPYC).", "CCSD(T) in a triple-zeta basis, and MP2 in a quadruple-zeta one, in the DFT code, 2 runs (2 to 3 atoms): 57 to 94 s each on 8 vCPUs (AMD EPYC).", "CCSD(T) in a triple-zeta basis, and MP2 in a quadruple-zeta one, in the DFT code (1 atoms): 4 s on 4 vCPUs (AMD EPYC).", "PBE0-D3(BJ) single points of the two unrelaxed fragments, in the DFT code (2 atoms): 14 s on 4 vCPUs (AMD EPYC)."]}